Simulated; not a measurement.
{"formula": "Sr3SmRhO6", "space_group": "R-3c", "property": "barrier to an ion's migration", "of": {"ion": "O", "charge": -2, "mechanism": "vacancy", "path": "the easiest"}, "method": {"name": "HSE06 in a supercell, on paths from nudged elastic bands in the learned potential PET-OMat", "program": "Our DFT code, with UPET 0.3.1 and ASE 3.30 for the paths", "known_error": "In our tests on 21 barriers of charged defects in insulators, nearly all of them vacancies, HSE06 missed the measured one by 0.16 eV on average and was too low in 17, where r²SCAN missed by 0.13 eV."}, "notes": ["The barrier is the least energy, above the lowest form of one isolated vacancy, at which the hops that were found join into an endless path. The energy to make the vacancy, its binding to other defects, and zero-point motion are left out.", "The supercell has 66 atoms and repeats every 9.8 Å, with the crystal's lattice held. The vacancy is made by removing O²⁻, against a uniform background charge, so no polaron goes with it. The lattice is r²SCAN's, and HSE06's own could give another barrier. The potential has no notion of charge, so its own energies may be those of another charge.", "The potential's own figures come from structures that the learned potential PET-OMat relaxed and DFT didn't. The potential was trained on PBE, and has no notion of charge.", "HSE06 samples the supercell's whole zone with one special k-point.", "The limiting hop is that of DFT's path, and needn't be the one that sets the potential's own barrier.", "The search follows a limited number of forms and hops, and can miss a lower path.", "Fixed settings of the search for hops, unless a run says otherwise: BFGS relaxes the defect's forms to 0.015 eV/Å or for 150 steps, whichever comes first. Each hop is first relaxed halfway along, in up to 5 of the roomiest ways past the atoms in between. Only hops that may bear on a barrier, and a few more, get a band, by one of those ways. Another way gets one only if its middle lies below that band's top, so a lower way can be missed. A band starts with 5 to 9 images between its ends, and has springs of 1 eV/Å² and the improved tangent. FIRE moves it to 0.3 eV/Å or for 25 steps, and then, with its top image climbing and looser limits for the others, to 0.04 eV/Å or for 80 steps. A band that passes a resting place is split there. A top image that hasn't settled is then moved on its own, by BFGS. A hop is given up if its ends relax to other places, if over 0.12 eV/Å is left on its top image, or if an atom jumps over 2.2 Å between images. In a larger cell BFGS relaxes each form and saddle to 0.01 eV/Å or for 110 steps, with a saddle kept from moving along its unstable mode, or along its band if none is found. It counts as lost there if its fastest atom's distance to one of its 4 nearest neighbours changes by over 0.3 Å. Any band still running 120 minutes into the search is stopped, and so is any relaxation at 180 minutes.", "Fixed settings of the denser bands in PET-OMat: up to 12 hops that still have no saddle, and may decide the easiest path or the barrier that was asked for, get such bands from two starts, and keep the lower. Those have 7 to 35 images between their ends, whatever number the run has set, and springs of 5 eV/Å². FIRE moves them whole for up to 250 steps, and only then do their top images climb, by BFGS. They are given up 220 minutes into the search, and in this potential the search's other two limits on time are 180 minutes longer than usual.", "Fixed settings of DFT's correction of a hop: it takes up to 10 quasi-Newton steps, which start from the potential's force constants and move no atom over 0.2 Å. They end once the next is predicted to change the energy by under 0.02 eV, or 0.06 after the last that is allowed, and that change is added. A saddle whose first forces reach 0.15 eV/Å (rms) is also tested by a step off it, if any step is left. HSE06 takes its own such steps after the semilocal functional's, from that one's geometry and force constants wherever it has settled the cell.", "The remaining notes are on the crystal's structure and ground state.", "Sm is calculated as trivalent, with its 4f electrons held in the core, so their moment and levels are left out. Its PAW file is pslibrary's, regenerated with an added f projector that was set by agreement with VASP.", "Sm's empty 4f level may really lie below the conduction band, and narrow the gap.", "The gap in r²SCAN is usually too narrow, unless a real 4f level lies inside it."], "caution": "Some of these results are doubtful; see the notes after them.", "values": {"barrier_eV": 0.91, "path_crosses_the_crystal": "in the ab plane", "hops_calculated_in_DFT": [{"between": "two O sites", "length_Å": 2.91, "direction": "in the ab plane", "saddle_above_the_lowest_form_eV": 0.71}, {"between": "two O sites", "length_Å": 3.18, "saddle_above_the_lowest_form_eV": 0.91}, {"between": "two O sites", "length_Å": 3.25, "saddle_above_the_lowest_form_eV": 1.37}, {"between": "two O sites", "length_Å": 3.04, "saddle_above_the_lowest_form_eV": 1.37}], "neighbours_of_the_moving_ion": {"at_the_limiting_saddle": "2 Sr at 2.35 Å and 2 Sm at 2.78 Å", "nearest_other_atom_there": "Sr at 3.17 Å", "nearest_Sr_there_had_they_not_moved": "2.07 Å", "nearest_Sr_when_it_is_on_its_lattice_site": "4 at 2.55 to 2.74 Å"}, "by_the_learned_potential_alone": {"barrier_without_size_correction_eV": 1.74, "energies_along_the_limiting_hop_without_size_correction_eV": [0.0, 0.26, 0.9, 1.03, 0.93, 0.31, 0.02], "limiting_hop_bows_by_Å": 0.0}}, "structure": {"cell": {"a": 9.808, "c": 11.466}, "sites": [["Sr", "18e", 0.3698, 0, 0.25], ["Sm", "6a", 0, 0, 0.25], ["Rh", "6b", 0, 0, 0], ["O", "36f", 0.0235, 0.1816, 0.3908]], "relaxed_in": "r²SCAN", "starting_structure": "a calculated one from the Materials Project"}, "ground_state": {"method": "r²SCAN", "program": "our DFT code", "energy_above_hull_meV_per_atom": 0, "magnetic_order_without_4f_moments": "none"}, "notes_on_the_results": {"notes": ["The barrier isn't corrected for the strain between the defect and its periodic copies, which is often worth 0.1 eV. The potential's correction, from a cell of 198 atoms (15.1 Å), wasn't applied, since the potential misses HSE06's energy for a form or saddle here by over 0.2 eV. With the larger cell's energies, the potential's own barrier would go from 1.74 to 1.65 eV. No elastic band was run there, and its forms and saddles were only relaxed again, so one of them may have turned into another. By a sum over point charges, the charge's interaction with its copies makes the barrier too high by about 0.7 eV divided by the static permittivity, which wasn't calculated.", "For comparison, r²SCAN by our DFT code puts the limiting saddle 0.91 eV above the same form of the vacancy, in the same supercell, where HSE06 has 0.91.", "On the vacancy as r²SCAN had relaxed it, HSE06 found forces of 0.23 eV/Å (rms), and took 2 steps, which moved atoms by up to 0.04 Å. On the saddle as r²SCAN had relaxed it, HSE06 found forces of 0.27 eV/Å (rms), and took 3 steps, which moved atoms by up to 0.04 Å.", "Of 8 candidate hops, the potential has a finished band for 7. With no correction for the cell's size, it has the limiting hop's top at 1.03 eV. The lowest hops that this calculation left to the potential are one of 3.01 Å, with its top at 2.46 eV; one of 3.76 Å along ⟨201⟩, at 2.61 eV; one of 4.20 Å, at 3.26 eV. Those with no finished band include one of 4.19 Å, whose roughly relaxed middle lies at 5.01 eV.", "HSE06's barrier was sought only for the easiest path. In the semilocal functional, the easiest path takes 0.91 eV, and joining hops into one network in all three directions takes 1.41 eV, by a calculation that rests partly on structures which only the potential relaxed.", "To the potential this lattice is squeezed, with a mean pressure of 2.8 GPa, which can shift its own values.", "In the supercell the potential has 1.76 eV for the saddle that limits its own easiest path, and on the same structures, with no atom moved, a second potential, MACE-MPA-0, has 1.70 eV."]}, "run_times": {"this_property": ["Our DFT code, HSE06 single point, 18 runs: from 36 s (22 atoms, 3×3×3 k-mesh) to 4.4 min (65 atoms, 1 k-point, charged cell) on 16 vCPUs, summing to 42 min.", "Our DFT code, r²SCAN single point, 33 runs: from 7 s (22 atoms, 3×3×3 k-mesh) to 42 s (65 atoms, 1 k-point, charged cell) on 4 vCPUs, summing to 17 min.", "The learned potential PET-OMat, relaxations and nudged elastic bands for a vacancy's hops, then single points of the smaller cell in MACE-MPA-0 (65 atoms, at least 7 paths, minima and saddles relaxed again with 197 atoms): 2.4 min on 16 vCPUs (AMD EPYC).", "The learned potential PET-OMat, finite-difference Hessian to precondition DFT's steps, 5 runs (65 atoms): 92 s to 1.8 min each on 4 vCPUs (AMD EPYC), summing to 8.0 min.", "Together these used 14 vCPU-hours."]}}